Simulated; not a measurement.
{"formula": "Sc2Zn2In", "space_group": "P4/mbm", "property": "optical response and colour of a metal", "method": {"name": "r²SCAN", "program": "dft", "known_error": "In our tests on 21 metals, its reflectance near 633 nm missed the measured one by 4 percentage points in the median, but by 19 to 28 in copper, TiN and AuAl₂, and in an earlier test by 38 in VN."}, "notes": ["The spectrum is that of independent particles, without local fields or spin–orbit coupling. The free electrons' damping isn't calculated, but taken as 0.1 eV. The transitions between bands are smeared by 0.1 eV, and their lifetimes, which would smooth peaks and dips, are left out.", "A reflectance is a flat surface's at normal incidence, and the colour is that of its mirror reflection in daylight. They and ε are means over polarisations. The film is free-standing and has that mean ε, and the sunlight is AM1.5G. The sphere is far smaller than the wavelength, and a value for a range is a mean over photon energy.", "The lowest plasmon is taken as the first energy at which ε₁ rises through zero with an ε₂ under 2, or under 5 if that zero is sharp. The strongest peak of energy loss can lie far higher. Over 8 eV ε₁ often grazes zero, so the plasmon can be many eV wide, and another zero could have counted. Its energy hasn't been tested against measurement."], "structure": {"cell": {"a": 7.118, "c": 3.806}, "sites": [["Sc", "4g", 0.1686, 0.6686, 0], ["Zn", "4h", 0.3753, 0.8753, 0.5], ["In", "2b", 0, 0, 0.5]], "relaxed_in": "r²SCAN", "starting_structure": "a calculated one from the Open Quantum Materials Database"}, "values": {"unscreened_plasma_energy_of_free_electrons_eV": 3.76, "least_unscreened_plasma_energy_over_polarisations_eV": 2.87, "polarisation_of_plasmon_and_onset": "along c", "lowest_plasmon_eV": 13.39, "interband_onset_eV": null, "reflectance_percent": {"450 nm": 45, "550 nm": 54, "633 nm": 56, "650 nm": 56}, "permittivity_at_633_nm": {"ε1": -3.3, "ε2": 20}, "interband_ε2": {"0.5 eV": 53, "0.75 eV": 30, "1 eV": 29, "1.25 eV": 26, "1.5 eV": 24, "2 eV": 19, "3 eV": 11, "5 eV": 9.2}, "plasmonic_quality_−ε1/ε2_at_633_nm": 0.16, "colour_CIELAB": {"L*": 78, "a*": 0, "b*": 8, "C*": 8}, "sunlight_absorbed_by_an_opaque_piece_percent": 42, "daylight_through_a_10_nm_film_percent": 28, "width_of_hyperbolic_range_eV": 0.0, "absorption_of_a_small_sphere_in_water_um2_per_um3": {"400 to 700 nm": 19, "700 to 1350 nm": 5.4}, "mean_interband_ε2_from_800_to_2500_nm": 30}, "ground_state": {"method": "r²SCAN", "program": "dft", "energy_above_hull_meV_per_atom": 9, "magnetic_order": "none"}, "notes_on_the_results": {"notes": ["The free electrons' plasma energy is 3.76 eV (2.9 across c and 5.1 along c). The plasmon is given for light polarised along c, where the crystal conducts best. That polarisation's ε₁ first rises through zero at 2.29 eV, but with an ε₂ of 8.7 that is too damped to count as a plasmon. The lowest zero that is sharp, or has little loss, is the plasmon at 13.39 eV.", "For light polarised along c, the ε₂ of the transitions between bands is already over 1 at 0.3 eV, the lowest energy that is looked at, so no onset is given. A clear window, in which it stays under 1 just above the plasmon, is looked for only where the plasmon lies under 5 eV.", "At 633 nm, by axis, ε is −3.8 + 26i across c and −2.3 + 8.8i along c. Depending on the polarisation, it reflects 60% across c and 46% along c, a contrast of 14 points.", "The absorption of a small sphere of it in water has no strong, clear peak between 0.5 and 5 eV, but rises to 56 μm² per μm³ by 5 eV. The sphere's plasmon needs ε₁ near −3.5 and a small ε₂.", "From 2.29 eV to 4.46 eV, ε₁ is negative for one polarisation and positive for another, and that is the widest of several such stretches. But to count as hyperbolic it has to be larger in size than ε₂ in both, and no such range is 0.05 eV wide. Within that stretch it comes nearest at 2.52 eV, where ε is −4.9 + 12i across c and 3.2 + 8.0i along c."]}, "run_times": {"this_property": ["r²SCAN single point with independent-particle optics (10 atoms, 300 k-points, 150-point k-mesh for the optics, 138 bands, k·p interpolation between the k-points): 55 s on 4 vCPUs (AMD EPYC)."]}}